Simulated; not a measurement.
{"formula": "InBO3", "space_group": "R-3c", "property": "point defect", "of": {"defect": "C on O's site"}, "method": {"name": "HSE06 supercell at one k-point, with the atoms held where r²SCAN left them after a search in PBEsol, and corrected for its size", "program": "VASP 6.6.1, with our DFT code for the band gap and the permittivities, and pydefect 0.10.1 for the correction", "known_error": "Only two deep acceptors' levels were checked, which were 0.06 and 0.13 eV deeper than measured."}, "notes": ["Charges from +4 to −2 were calculated, in a supercell of 80 atoms whose images lie 9.7 Å apart. There, at one mean-value k-point, away from Γ, VASP relaxed 20 defect structures with PBEsol, and then, with r²SCAN, the best at each charge that the defect held. A relaxation stops, often at its first step in the second functional, once it is predicted to gain under 4 meV more in the first or 8 meV in the second, and that gain is counted. One that runs out of steps may have up to 50 meV left. The size correction (after Kumagai and Oba) uses a static permittivity of 9.3 to 9.5 by axis.", "The remaining notes are on the crystal's structure and ground state.", "The gap in r²SCAN is typically 20 to 30% too narrow, by our tests."], "caution": "Some of these results are doubtful; see the notes after them.", "values": {"host_band_gap_eV": 4.7, "stable_charges": [4, 2, 1, 0, -1], "further_charges_may_be_stable": true, "transition_levels": [{"charges": "+4/+2", "above_valence_band_eV": 1.3, "below_conduction_band_eV": 3.4}, {"charges": "+2/+1", "above_valence_band_eV": 2.32, "below_conduction_band_eV": 2.38}, {"charges": "+1/0", "above_valence_band_eV": 2.68, "below_conduction_band_eV": 2.02}, {"charges": "0/-1", "above_valence_band_eV": 3.29, "below_conduction_band_eV": 1.41}]}, "structure": {"cell": {"a": 4.841, "c": 15.511}, "sites": [["In", "6b", 0, 0, 0], ["B", "6a", 0, 0, 0.25], ["O", "18e", 0.2844, 0, 0.25]], "relaxed_in": "r²SCAN", "starting_structure": "a measured one from the Crystallography Open Database"}, "ground_state": {"method": "r²SCAN", "program": "our DFT code", "energy_above_hull_meV_per_atom": 0, "magnetic_order": "none"}, "notes_on_the_results": {"notes": ["VASP then ran HSE06 on seven of the defect's structures and on the perfect cell, with the atoms held. Those are the states that were stable in r²SCAN or might become so, and the hybrid hasn't tested any other charge. The valence-band top is the perfect cell's highest level, moved by r²SCAN's step from its k-point to the true top, and the gap of 4.7 eV is HSE06's by our DFT code.", "As the Fermi level rises through the gap, the defect's charge goes from +4 to +2, then +1, then 0, then −1. (+4/+2) lies 1.30 eV above the valence-band top and 3.40 eV below the conduction-band bottom. It takes more than one electron at once (negative U), and there the charge +3 lies 0.26 eV higher. (+2/+1) lies 2.32 eV above the valence-band top and 2.38 eV below the conduction-band bottom. (+1/0) lies 2.68 eV above the valence-band top and 2.02 eV below the conduction-band bottom. (0/−1) lies 3.29 eV above the valence-band top and 1.41 eV below the conduction-band bottom.", "Counting from the valence-band top, the study from r²SCAN's energies, in the same gap, has (+4/+2) at 1.24 eV; (+2/+1) at 2.07 eV; (+1/0) at 2.74 eV; (0/−1) at 3.04 eV.", "At a charge of −1, with one unpaired electron and 74% of the atoms' spin on one C, it has 1 B at 1.49 Å and 2 In at 2.12 Å, where O had 1 B at 1.38 Å and 2 In at 2.17 Å. At a charge of 0, it has 1 B at 1.53 Å, 1 O at 1.57 Å and 2 In at 2.13 to 2.27 Å, where O had 1 B at 1.38 Å and 2 In at 2.17 Å, and lies 0.6 Å off the site, and one O atom has moved 0.9 Å towards the defect's site. At a charge of +1, with one unpaired electron and 50% of the atoms' spin on one C, it has 1 O at 1.44 Å, 1 B at 1.55 Å and 1 In at 2.18 Å, where O had 1 B at 1.38 Å and 2 In at 2.17 Å (of which 1 In is now 2.62 Å away), and lies 0.8 Å off the site, and one O atom has moved 0.8 Å towards the defect's site. At a charge of +2, it has 2 O at 1.46 to 1.55 Å, 1 B at 1.57 Å and 1 In at 2.17 Å, where O had 1 B at 1.38 Å and 2 In at 2.17 Å (of which 1 In is now 3.80 Å away), and lies 1.6 Å off the site. At a charge of +4, it has 2 O at 1.29 to 1.34 Å and 1 In at 2.34 Å, where O had 1 B at 1.38 Å and 2 In at 2.17 Å (of which 1 In is now 2.90 Å away and 1 B is now 2.39 Å away), and lies 0.8 Å off the site, and one B atom has moved 1.3 Å off its site.", "No charge more positive than +4 was calculated, though it may reach one, so a level may be missing. Only the nearest neighbours are listed, so longer bonds may be left out.", "HSE06 often makes so wide a gap too narrow, by a few tenths of an eV or, in the widest, by over 2 eV, so levels may lie further from one edge or both than is given, and one just inside the true gap may be missed."]}, "run_times": {"this_property": ["Our DFT code, r²SCAN single point (10 atoms, 108 k-points): 4 s on 4 vCPUs (AMD EPYC 9R45).", "Our DFT code, HSE06 single point (10 atoms, 4×4×4 k-mesh): 5 s on 16 vCPUs (AMD EPYC).", "Our DFT code, r²SCAN single point with band energies (10 atoms, 196 k-points, bands at 4 k-points): 6 s on 4 vCPUs (Intel Xeon 6975P-C).", "Our DFT code, r²SCAN DFPT Γ-point phonons, permittivity and Born charges with their ground state (10 atoms, 108 k-points, further k-points of its own for the field's response): 21 s on 4 vCPUs (Intel Xeon 6975P-C).", "pydefect, finite-size charge corrections, 31 runs: 2 to 4 s each on 4 vCPUs, summing to 72 s.", "Its runs, timed or not, include those on the perfect crystal, and the semilocal search for the defect's structures."]}}